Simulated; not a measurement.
{"formula": "Zn2GaAl6", "space_group": "C2/m", "property": "electric field gradients and quadrupole couplings", "method": {"name": "r²SCAN", "program": "dft", "known_error": "In our tests on 74 crystals, 83 quadrupole couplings of various elements lay typically 10% from the measured ones, and within 25% four times in five, though small ones can be far off."}, "notes": ["The gradients are for atoms at rest. Vzz is the tensor's principal value of largest size. A coupling is the size of eQVzz/h, for the isotope's tabulated quadrupole moment Q (Stone, IAEA, INDC(NDS)-0833, 2021). A site's number counts its element's sites in the structure's order."], "caution": "Some of these results are doubtful; see the notes after them.", "values": {"sites": {"Zn": {"Vzz_1e21_V_per_m2": -2.32, "asymmetry": 0.15, "isotope": "67Zn", "quadrupole_coupling_size_MHz": 6.86, "highest_NQR_line_MHz": 2.05}, "Ga": {"Vzz_1e21_V_per_m2": -6.77, "asymmetry": 0.67, "isotope": "69Ga", "quadrupole_coupling_size_MHz": 28.0, "highest_NQR_line_MHz": 15.0}, "Al1": {"Vzz_1e21_V_per_m2": 0.22, "asymmetry": 0.1, "Vzz_axis": "towards a neighbouring Al", "isotope": "27Al", "quadrupole_coupling_size_MHz": 0.777, "highest_NQR_line_MHz": 0.233}, "Al2": {"Vzz_1e21_V_per_m2": 0.43, "asymmetry": 1.0, "isotope": "27Al", "quadrupole_coupling_size_MHz": 1.54, "highest_NQR_line_MHz": 0.407}, "Al3": {"Vzz_1e21_V_per_m2": 0.37, "asymmetry": 0.74, "Vzz_axis": "at 47° to its shortest bond (to Zn)", "isotope": "27Al", "quadrupole_coupling_size_MHz": 1.3, "highest_NQR_line_MHz": 0.358}}}, "structure": {"cell": {"a": 12.701, "b": 2.847, "c": 9.433, "beta": 120.15}, "sites": [["Zn", "4i", 0.3409, 0, 0.7085], ["Ga", "2a", 0, 0, 0], ["Al", "4i", 0.0433, 0, 0.7414], ["Al", "4i", 0.2344, 0, 0.109], ["Al", "4i", 0.3746, 0, 0.4508]], "relaxed_in": "r²SCAN", "starting_structure": "a calculated one from the Alexandria database"}, "ground_state": {"method": "r²SCAN", "program": "dft", "energy_above_hull_meV_per_atom": 105, "magnetic_order": "none"}, "notes_on_the_results": {"notes": ["At Al1, a coarser mesh of k-points changes the gradient by 7%.", "By Löwdin's projections, Al1's p orbital along the axis of Vzz holds 0.66 electrons, and the two across it 0.72 each on average; Al2's p orbital along the axis of Vzz holds 0.70 electrons, and the two across it 0.76 each on average; Al3's p orbital along the axis of Vzz holds 0.80 electrons, and the two across it 0.75 each on average. These counts move charge from anions to cations, so they compare only between sites with like neighbours, and to about 0.03 electron. In our tests an imbalance of under 0.2 electron followed the gradient poorly.", "At Zn and Ga, a coarser mesh of k-points may change the gradient by up to a quarter, or by 0.04 × 10²¹ V/m² where it is small.", "Where the asymmetry is near 1, Vzz's sign and axis say little."]}, "run_times": {"this_property": ["r²SCAN single point with electric field gradients, 2 runs (9 atoms): 7 s (1,200 k-points) and 16 s (2,904 k-points) on 16 vCPUs (AMD EPYC).", "r²SCAN single point (9 atoms, 735 k-points): 10 s on 16 vCPUs (AMD EPYC).", "Together these used 8.8 vCPU-minutes."]}}